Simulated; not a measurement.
{"material": "amorphous Sr₀.₈Zr₀.₂O₀.₈₇N₀.₂₂ on Si₃Ge", "family": "amorphous insulators on silicon, germanium and other cubic channels", "design": {"channel": "Si3Ge", "host": "Sr", "guest": "Zr", "share": 0.2, "nitrogen": 0.2}, "what": "band alignment of amorphous Sr₀.₈Zr₀.₂O₀.₈₇N₀.₂₂ and Si₃Ge(001), as the mean of 10 stacks", "method": "A stack is periodic, with two abrupt interfaces on Si₃Ge(001), and has no native oxide, interlayer, hydrogen or fixed charge. The insulator has just enough extra anions to take the electrons of the faces' cut bonds. The channel is an unstrained, ordered cell of eight atoms, and not a random alloy. The insulator was melted and quenched between the faces by the learned potential PET-MAD, with every mass set to 25 u, under restraints that keep the channel whole, its back bonds free of anions, the anions apart and the film unpolarised. Then r²SCAN relaxed it for up to about eight steps at one k-point, with the channel's inner planes held, and lined up the two sides by the potentials at their atoms. The insulator's edges are medians over 5 cells of the glass alone, which PET-MAD quenched and r²SCAN relaxed. They are from PBE0 with 1/ε∞ of exact exchange, in one snapshot of PET-MAD's zero-point and 300 K vibrations. The channel's edges are HSE06's at r²SCAN's lattice, with the valence edge raised as spin–orbit coupling raises r²SCAN's. The code is our DFT code, but for the channel's lattice and spin–orbit shift and the glass's ε∞, which are VASP's. The optical permittivity is from r²SCAN in VASP.", "check_against_measurements": {"summary": "This method failed its check, against internal photoemission from one group on 12 channels and photoemission from seven groups on silicon. Between channels, a change in the insulator's conduction edge over the channel's valence edge was 0.68 eV off (root mean square), where 0.5 was allowed and predicting no change gives 0.70. A change of insulator was 0.69 eV off for electrons, against 0.64, and 0.87 for holes, against 0.92. Without silica, both were about twice as far off as predicting no change. Against internal photoemission, the conduction edges of insulators other than silica lay 0.5 eV too low on silicon, on average, and 0.5 eV too high on germanium. Barriers for holes were 0.7 eV too high on average, and Al₂O₃'s and HfO₂'s on silicon 0.9 to 2.3 eV too high. Nine of the alloy channels weren't compared, SiGe among them. The channel's gap, which the barrier for electrons subtracts, is unchecked, as are the density, the permittivity and the bonds.", "properties": {}}, "caveats": ["The potential feels no long-range field, and it sets where the ions near the interface end up, and so the interface's dipole. Melting eight pairs again in r²SCAN moved their mean barriers by up to 0.7 eV, and the standard errors leave that out.", "A stack has a gap if r²SCAN gives it over 0.3 eV at its one k-point. The others are averaged in, and the mean is unsound if they are the majority.", "By our own rule, a cell is partly crystallised if its cations' strongest Bragg peak is over half a perfect crystal's. Glassy ones have 0.15 to 0.4 of it, and some lie between.", "The hybrid's gaps of these glasses can miss those of real films by about 2 eV either way. Silica's is 9.9 eV against a measured 8.9 (Afanas'ev and Stesmans, 2000)."], "percent_of_stacks_with_a_gap": 40.0, "channel_gap_ev": 0.915, "values": {"electron_barrier_ev": null, "hole_barrier_ev": null, "insulator_gap_ev": 2.909}, "standard_errors_of_sampling": {"electron_barrier_ev": 0.176, "hole_barrier_ev": 0.163, "insulator_gap_ev": 0.106}, "standard_deviation_between_stacks_ev": 0.461, "with_the_glass_edges_from": {"r2scan": {"electron_barrier_ev": null, "hole_barrier_ev": null}, "hse06": {"electron_barrier_ev": null, "hole_barrier_ev": null}, "dielectric_dependent_pbe0_at_rest": {"electron_barrier_ev": null, "hole_barrier_ev": null}}, "partly_crystallised_but_counted_with_the_rest": {"stacks": "0 of 10", "cells_of_the_glass": "0 of 5"}, "definitions": "The barrier for holes is the channel's valence edge less the insulator's, and that for electrons is the insulator's conduction edge less the channel's. By our own rule, the glass's valence edge passes over one filled level for every 20 anions, which in oxides usually puts it 0.2 to 0.7 eV under the highest, and with nitrogen can put it further. Its conduction edge passes over up to as many empty levels that are spread over fewer than ten atoms.", "notes_on_the_results": {"why_null": "Most of this design's stacks have no gap, so charge can cross their interfaces and pin the line-up. The mean barriers are left null, as are those of each stack with no gap."}, "run_times": ["r²SCAN and HSE06 on the channel's crystal in our DFT code (8 atoms): 120 s on 16 vCPUs (Intel Xeon).", "melt, quench and vibrations of the glass with PET-MAD, 6 runs (96 atoms): 698 to 1,568 s each on 4 vCPUs (AMD EPYC, Intel Xeon).", "r²SCAN relaxation of the glass in our DFT code, with no result: 223 s on 16 vCPUs (AMD EPYC).", "r²SCAN relaxation of the glass in our DFT code, 5 runs (96 atoms): 232 to 1,030 s each on 16 vCPUs (AMD EPYC, Intel Xeon).", "levels of the glass in our DFT code, once with HSE06 and twice with dielectric-dependent PBE0, 5 runs (96 atoms): 337 to 606 s each on 16 vCPUs (AMD EPYC, Intel Xeon).", "melt and quench of the insulator on the channel with PET-MAD, 10 runs (218 atoms): 404 to 1,554 s each on 16 vCPUs (AMD EPYC, Intel Xeon).", "r²SCAN relaxation of the stack in our DFT code, 10 runs (218 atoms): 232 to 1,118 s each on 16 vCPUs (AMD EPYC, Intel Xeon)."]}